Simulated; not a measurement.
{"formula": "P", "space_group": "R-3m", "property": "electron–phonon coupling and superconductivity", "method": {"name": "Harmonic phonons and their coupling to the electrons by linear response in r²SCAN, without spin–orbit coupling, and then the isotropic Eliashberg equations, with an assumed μ* of 0.13, the conventional value (arXiv:cond-mat/9604124), which we take at the phonons' root mean square energy", "program": "dft", "known_error": "In our tests on 39 superconductors it gave 0.3 to 5.5 times the measured transition temperature, and typically 1.3 times, on 20 its λ was typically 1.5 times the value inferred from experiment, and a few metals that hardly superconduct, or don't, got transitions of up to 12 K."}, "notes": ["The mesh of phonons stands for a supercell 12 Å wide. The electrons' smearing of 0.4 eV, with which the phonons were calculated, can hide a weak charge-density wave. For the sums over the Fermi surface, the phonons and their coupling were interpolated onto a much denser mesh.", "Our own script gets the gap at 0 K, which is Δ and not 2Δ, from the isotropic transition by Mitrović's fit, the coherence length from that gap, and the penetration depth from λ and the plasma energy, as means over directions for a crystal without defects."], "values": {"electron_phonon_coupling_lambda": 0.46, "three_lowest_branches_share_of_lambda_percent": 64, "most_strongly_coupled_share_of_the_zone_that_gives_half_of_lambda_percent": 9, "superconducting_temperature_K": 0.9, "superconducting_temperature_at_other_mu_star_K": {"0.10": 1.8, "0.16": 0.39}, "superconducting_temperature_anisotropic_K": 1.4, "superconducting_temperature_by_mcmillans_formula_K": 1.1, "superconducting_temperature_by_allen_and_dynes_formula_K": 1.1, "superconducting_gap_meV": 0.14, "gap_spread_percent": 120, "london_penetration_depth_nm": 75, "coherence_length_nm": 690, "sommerfeld_coefficient_with_phonon_enhancement_mJ_per_K2_per_mol_of_formula_units": 0.48, "states_of_both_spins_at_fermi_level_per_eV_per_atom": 0.14, "plasma_energy_eV": 3.2, "root_mean_square_fermi_speed_1e6_m_per_s": 0.67, "coupling_weighted_logarithmic_mean_phonon_energy_meV": 21, "coupling_weighted_root_mean_square_phonon_energy_meV": 28, "lambda_times_mean_square_phonon_energy_meV2": 370, "phonon_energy_below_which_half_of_lambda_lies_meV": 22, "highest_phonon_energy_meV": 55}, "structure": {"cell": {"a": 3.461, "c": 9.131}, "sites": [["P", "6c", 0, 0, 0.2292]], "relaxed_in": "r²SCAN+rVV10", "starting_structure": "a calculated one from the Materials Project"}, "ground_state": {"method": "r²SCAN+rVV10", "program": "dft", "energy_above_hull_meV_per_atom": 59, "magnetic_order": "none"}, "notes_on_the_results": {"notes": ["The values aren't for the structure given, but for the one to which it relaxes again in r²SCAN without dispersion forces, where its volume is 1.7% larger.", "The anisotropic transition temperature is from equations that let the gap vary over the Fermi surface, and follow the density of states away from the Fermi level. At a quarter of that temperature, the middle 90% of the states at the Fermi level have gaps of 0.05 to 0.28 meV, a spread of 124% of their mean.", "With an eighth of the points on the mesh for the Fermi surface, λ comes out 19% lower, and the transition 0.7 K lower. The density of states on the mesh for the Fermi surface is 5% above the converged one, so λ is probably about as much too high. The figure that is given for the states at the Fermi level is the converged one, and not the mesh's. The phonons' own mesh wasn't refined. At q = (0, 0.5, 1) and q = (0.5, 0, 0.5) in the reciprocal axes of the cell that is given, where a distortion would double the primitive cell, the phonons are merely interpolated, so an instability there could be missed. Correcting the interpolated phonons on a finer mesh of k-points moves λ by 16%, so it is rougher than usual.", "The remaining notes are on the crystal's structure and ground state.", "The crystal lies 59 meV per atom above another structure of this formula, in space group P2/c."]}, "run_times": {"this_property": ["r²SCAN single point (2 atoms, 320 k-points): 4 s on 4 vCPUs (AMD EPYC).", "r²SCAN relaxation, 2 runs (2 atoms): 11 s (19×19×19 k-mesh, 3 steps) and 12 s (15×15×15 k-mesh, 6 steps) on 4 vCPUs (AMD EPYC).", "r²SCAN DFPT electron–phonon coupling with its ground state, Boltzmann resistivity and Eliashberg equations (2 atoms, 1,350 k-points, 50-point q-mesh, 50,000-point fine k- and q-mesh): 6.9 min on 16 vCPUs (AMD EPYC).", "Together these used 1.9 vCPU-hours."]}}